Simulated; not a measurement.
{"formula": "BiHfSe", "space_group": "P3m1", "property": "one free layer's structure and bands, and the energy to peel it off the crystal", "method": {"name": "r²SCAN+rVV10", "program": "dft", "known_error": "In our tests its exfoliation energies lay within the wide scatter of measurements for three crystals and 35% under the one measurement for a fourth, and of gapless layers only graphene has been compared, whose work function it put 0.3 eV too low."}, "notes": ["The layer is polar, so its work functions are for its lower face and then its upper one, by the heights in its structure.", "The layer's values leave out spin–orbit coupling.", "The layer was relaxed with about 14 Å of vacuum between its images, keeping its symmetry, and wasn't tested for distortions or unstable vibrations. Its cell is converged to about 0.3% by its stress, with any steps made between relaxations in fixed cells.", "The space group and the ground state are the bulk crystal's, as are the sizes of the errors in the later notes, though their warnings about the method hold for the layer too."], "caution": "Some of these results are doubtful; see the notes after them.", "values": {"exfoliation_energy_meV_per_Å2": 24.0, "exfoliation_energy_meV_per_atom": 91, "layer_band_gap_eV": 0.0, "layer_states_at_fermi_level_per_eV_per_atom": 0.49, "layer_work_function_eV": [4.53, 4.84], "layer_step_in_vacuum_level_eV": 0.31, "layer_magnetic_order": "none", "layer_thickness_between_outermost_nuclei_Å": 3.83, "layer_strain_when_freed_percent": 0.5, "layer_spacing_in_the_crystal_Å": 7.13, "shortest_contact_between_layers_Å": 3.87}, "structure": {"free_layer": {"layer_group_in_its_standard_setting": "p3m1", "cell": {"a": 3.631, "b": 3.631, "gamma": 120.0}, "columns": ["element", "x", "y", "height_Å"], "atoms": [["Bi", 0.0, 0.0, -1.916], ["Hf", 0.6667, 0.3333, 0.371], ["Se", 0.3333, 0.6667, 1.916]], "relaxed_in": "r²SCAN+rVV10"}, "bulk_crystal": {"cell": {"a": 3.615, "c": 7.127}, "sites": [["Bi", "1a", 0, 0, 0], ["Hf", "1b", "1/3", "2/3", 0.3225], ["Se", "1c", "2/3", "1/3", 0.5423]], "relaxed_in": "r²SCAN+rVV10", "starting_structure": "a calculated one from the Alexandria database"}}, "ground_state": {"method": "r²SCAN+rVV10", "program": "dft", "energy_above_hull_meV_per_atom": 97, "magnetic_order": "none"}, "notes_on_the_results": {"notes": ["The shortest contact between the crystal's layers is Bi–Se, which may be partly a chemical bond, unlike those in the van der Waals crystals of our tests."]}, "run_times": {"this_property": ["r²SCAN+rVV10 single point, 8 runs (3 atoms): from 9 s (225 k-points, cell with vacuum) to 56 s (2,250 k-points) on 4 vCPUs (AMD EPYC), summing to 3.5 min.", "r²SCAN+rVV10 single point (3 atoms, 2,250 k-points): 22 s on 16 vCPUs (AMD EPYC).", "r²SCAN+rVV10 relaxation in a fixed cell, 3 runs (3 atoms, 225 k-points, cell with vacuum): from 15 s (5 steps) to 19 s (4 steps) on 4 vCPUs (AMD EPYC), summing to 51 s.", "r²SCAN+rVV10 single point with band energies (3 atoms, 225 k-points, bands at 115 k-points, cell with vacuum): 15 s on 4 vCPUs (AMD EPYC).", "Together these used 24 vCPU-minutes."]}}